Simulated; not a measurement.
{"material": "YH₂ on InAs(001)", "family": "metallic compounds on III–V and II–VI semiconductors", "design": {"semiconductor": "InAs", "face": "(001)", "contact": "YH2"}, "name": "YH₂ on InAs(001)", "semiconductor": "InAs", "semiconductor_face": "(001)", "contact": "YH2", "contact_structure": "relaxed from COD 9009050", "contact_space_group": "Fm-3m", "spin": "none, so any magnetic order is left out", "terminating_element": null, "segregated_element": null, "method": "Periodic cells of alternating semiconductor and contact, each with two interfaces and its own orientation of the contact, which takes the strain. The learned potential PET-MAD chose each cell's endings and arrangement. Our DFT code then relaxed all but the semiconductor's middle in r²SCAN (PAW, 480 eV). A barrier joins r²SCAN's Fermi level to the bulk's HSE06 band edges through the electrostatic potential in that middle, with spin–orbit coupling in the valence edge. It and the interface energy are means of the cell's two interfaces. The interface energy is against the bulk semiconductor and the strained contact, whose strain energy is the learned potential's, at the chemical potentials given, which are in the middle of any range that is left free, and against the pure element for any added atoms. That with no reservoir has each cell at the potentials that favour it least, of those that the two crystals allow. A relaxation has settled once its forces are under 0.12 eV/Å and the next step promises under 0.03 eV, or once they are under 0.35 eV/Å and two steps have gained under 0.03 eV.", "check_against_measurements": {"summary": "This method failed its comparison with measurements on such contacts. Against 47 published barriers of cleanly laid contacts on III–V crystals, nearly all pure metals and two on an antimony-covered face, it was 0.30 eV off (root mean square), and 0.19 eV too low on average. The difference between two contacts on one crystal was 0.22 eV off, which is worse than the 0.17 eV of predicting none, though the difference between two semiconductors under one metal did beat that. These compounds, the ordered alloys and interface energies are unchecked. So these values are this method's, and aren't known to be a real contact's.", "properties": {}}, "notes": ["arsenic's chemical potential is against its layers as r²SCAN relaxed them, which lie much further apart than in grey arsenic", "every interface is clean and at 0 K; the search lets the outer 3 to 4 Å of each crystal mix, which for a reactive metal can take up most or all of the contact, as that may be only 11 Å thick", "the search is short and can miss the lowest arrangement, and the barriers have no image lowering or band bending", "the k-mesh is shifted to leave out the zone's centre, so states at a band's very edge aren't sampled; a negative barrier means that the Fermi level lies in the band, and its size is rough", "VASP supplied the band edges' small steps from the k-mesh to the true extrema, and the spin–orbit shift"], "caution": "Some of these results are doubtful; see the notes after them.", "electron_barrier_eV": -0.37, "hole_barrier_eV": 0.62, "hse06_band_gap_eV": 0.25, "interface_energy_J_per_m2": -0.78, "interface_energy_with_no_reservoir_J_per_m2": 0.12, "values_are": "means over the cells", "cells_without_a_result": 0, "barrier_standard_error_eV": 0.14, "barrier_standard_error_is": "from the 0.14 eV by which such a contact's cells usually scatter", "chemical_potentials_against_the_elements_eV": {"In": -0.39, "As": -0.39, "Y": -1.22, "H": -0.61}, "cells": [{"contact_face": "(100)", "contact_strains_percent": [5.0, 5.0], "area_angstrom2": 74.6, "formula": "H50As34In28Y30", "electron_barrier_eV": -0.37, "hole_barrier_eV": 0.62, "interface_energy_J_per_m2": -0.78, "k_mesh": [4, 4, 1], "largest_force_eV_per_angstrom": 0.072, "relaxation_settled": true, "thickest_mixed_layer_angstrom": 0.0, "contact_atoms": 80, "contact_atoms_over_3.6_angstrom_from_the_semiconductors": 42, "structure_from_the_learned_potential": {"lattice_angstrom": [[8.638, 0.0, 0.0], [0.0, 8.638, 0.0], [3.893, 3.036, 37.199]], "species": ["Y", "Y", "Y", "Y", "Y", "H", "H", "H", "H", "H", "H", "H", "H", "H", "H", "Y", "Y", "Y", "Y", "Y", "As", "As", "As", "As", "As", "In", "In", "In", "In", "As", "As", "As", "As", "In", "In", "In", "In", "As", "As", "As", "As", "In", "In", "In", "In", "As", "As", "As", "As", "In", "In", "In", "In", "As", "As", "As", "As", "In", "In", "In", "In", "As", "As", "As", "As", "In", "In", "In", "In", "As", "As", "As", "As", "In", "In", "In", "In", "As", "As", "As", "As", "As", "Y", "Y", "Y", "Y", "Y", "H", "H", "H", "H", "H", "H", "H", "H", "H", "H", "Y", "Y", "Y", "Y", "Y", "H", "H", "H", "H", "H", "H", "H", "H", "H", "H", "Y", "Y", "Y", "Y", "Y", "H", "H", "H", "H", "H", "H", "H", "H", "H", "H", "Y", "Y", "Y", "Y", "Y", "H", "H", "H", "H", "H", "H", "H", "H", "H", "H"], "cartesian_positions_angstrom": [[6.478, -0.005, -14.062], [3.044, 6.922, -13.975], [1.273, 1.707, -13.977], [8.217, 5.161, -13.946], [4.738, 3.468, -13.943], [2.16, -0.002, -12.914], [6.468, 4.333, -12.871], [2.986, 2.562, -12.862], [1.32, 6.081, -12.863], [0.422, 3.398, -12.866], [3.881, 5.228, -12.863], [4.813, 7.817, -12.847], [8.136, 0.823, -12.848], [7.312, 6.934, -12.843], [5.644, 1.697, -12.843], [3.88, 0.884, -11.492], [0.438, 7.746, -11.491], [5.609, 6.065, -11.388], [7.349, 2.563, -11.388], [2.16, 4.315, -11.346], [8.178, 5.172, -10.626], [4.78, 3.461, -10.627], [1.3, 1.641, -10.524], [3.018, 6.992, -10.524], [6.476, -0.002, -10.164], [4.395, 8.265, -8.393], [8.558, 0.369, -8.394], [0.706, 4.582, -8.307], [3.613, 4.049, -8.305], [4.352, 6.189, -6.851], [4.281, 1.9, -6.924], [0.042, 6.73, -6.926], [-0.032, 2.444, -6.851], [6.478, 2.16, -5.344], [6.478, 6.478, -5.344], [2.16, 2.16, -5.344], [2.16, 6.478, -5.344], [6.478, 4.319, -3.818], [6.478, 0.0, -3.818], [2.16, 4.319, -3.818], [2.16, 0.0, -3.818], [0.0, 0.0, -2.29], [0.0, 4.319, -2.29], [4.319, 0.0, -2.29], [4.319, 4.319, -2.29], [0.0, 2.16, -0.764], [0.0, 6.478, -0.764], [4.319, 2.16, -0.764], [4.319, 6.478, -0.764], [2.16, 6.478, 0.764], [2.16, 2.16, 0.764], [6.478, 6.478, 0.764], [6.478, 2.16, 0.764], [2.16, 0.0, 2.29], [2.16, 4.319, 2.29], [6.478, 0.0, 2.29], [6.478, 4.319, 2.29], [4.319, 4.319, 3.818], [4.319, 0.0, 3.818], [0.0, 4.319, 3.818], [0.0, 0.0, 3.818], [4.319, 6.478, 5.344], [4.319, 2.16, 5.344], [0.0, 6.478, 5.344], [0.0, 2.16, 5.344], [6.482, 2.317, 6.866], [6.446, 6.576, 6.846], [2.154, 2.012, 6.867], [2.191, 6.391, 6.85], [6.782, 0.128, 8.339], [1.849, 4.198, 8.342], [6.197, 4.464, 8.454], [2.433, 8.505, 8.458], [8.387, 5.035, 9.805], [0.239, 7.936, 9.808], [3.912, 4.243, 9.9], [4.719, 0.09, 9.9], [4.316, 2.166, 11.664], [2.668, 5.627, 12.023], [5.964, 7.342, 12.023], [0.854, 0.466, 12.128], [7.78, 3.864, 12.125], [-0.002, 6.483, 12.85], [1.746, 3.034, 12.891], [6.885, 1.297, 12.89], [3.427, 8.206, 12.984], [5.202, 4.763, 12.986], [2.614, 1.334, 14.342], [5.14, 0.51, 14.346], [6.015, 3.002, 14.344], [3.494, 3.83, 14.349], [1.76, 7.32, 14.363], [6.877, 5.657, 14.361], [0.905, 4.764, 14.365], [7.714, 8.225, 14.368], [0.008, 2.176, 14.373], [4.31, 6.491, 14.412], [0.845, 0.426, 15.439], [7.789, 3.907, 15.441], [6.027, 7.372, 15.47], [2.606, 5.598, 15.473], [4.316, 2.166, 15.558], [1.721, 7.34, 16.801], [6.911, 5.635, 16.8], [3.451, 3.894, 16.823], [8.635, 2.169, 16.798], [5.181, 0.44, 16.822], [6.062, 3.044, 16.81], [2.566, 1.296, 16.81], [7.773, 8.221, 16.803], [4.313, 6.488, 16.828], [0.855, 4.755, 16.803], [6.916, 1.304, 18.08], [3.448, 8.207, 18.081], [8.636, 6.485, 18.069], [5.188, 4.761, 18.081], [1.721, 3.026, 18.084], [7.774, 8.212, 19.347], [4.32, 6.488, 19.353], [0.86, 4.766, 19.342], [6.053, 3.034, 19.347], [2.589, 1.295, 19.348], [3.456, 3.903, 19.349], [8.632, 2.169, 19.345], [5.184, 0.436, 19.354], [1.722, 7.351, 19.349], [6.91, 5.63, 19.349], [4.325, 2.16, 20.612], [0.867, 0.432, 20.617], [6.048, 7.35, 20.626], [2.589, 5.626, 20.616], [7.772, 3.902, 20.616], [5.195, 0.438, 21.893], [1.728, 7.351, 21.896], [6.903, 5.629, 21.893], [3.458, 3.897, 21.872], [8.64, 2.168, 21.873], [0.854, 4.785, 21.889], [6.046, 3.035, 21.868], [2.601, 1.287, 21.887], [7.778, 8.214, 21.895], [4.314, 6.495, 21.893]]}, "structure_relaxed_in_r2scan": {"lattice_angstrom": [[8.638, 0.0, 0.0], [0.0, 8.638, 0.0], [3.886, 3.032, 37.152]], "species": ["Y", "Y", "Y", "Y", "Y", "H", "H", "H", "H", "H", "H", "H", "H", "H", "H", "Y", "Y", "Y", "Y", "Y", "As", "As", "As", "As", "As", "In", "In", "In", "In", "As", "As", "As", "As", "In", "In", "In", "In", "As", "As", "As", "As", "In", "In", "In", "In", "As", "As", "As", "As", "In", "In", "In", "In", "As", "As", "As", "As", "In", "In", "In", "In", "As", "As", "As", "As", "In", "In", "In", "In", "As", "As", "As", "As", "In", "In", "In", "In", "As", "As", "As", "As", "As", "Y", "Y", "Y", "Y", "Y", "H", "H", "H", "H", "H", "H", "H", "H", "H", "H", "Y", "Y", "Y", "Y", "Y", "H", "H", "H", "H", "H", "H", "H", "H", "H", "H", "Y", "Y", "Y", "Y", "Y", "H", "H", "H", "H", "H", "H", "H", "H", "H", "H", "Y", "Y", "Y", "Y", "Y", "H", "H", "H", "H", "H", "H", "H", "H", "H", "H"], "cartesian_positions_angstrom": [[6.476, 0.001, -14.09], [3.036, 6.924, -14.002], [1.279, 1.712, -14.0], [8.213, 5.16, -13.959], [4.738, 3.48, -13.956], [2.159, 0.0, -12.904], [6.476, 4.319, -12.856], [2.984, 2.577, -12.856], [1.33, 6.061, -12.858], [0.432, 3.406, -12.858], [3.881, 5.232, -12.857], [4.803, 7.817, -12.853], [8.15, 0.823, -12.855], [7.308, 6.938, -12.843], [5.646, 1.702, -12.841], [3.87, 0.887, -11.537], [0.445, 7.751, -11.538], [5.611, 6.065, -11.455], [7.342, 2.573, -11.455], [2.158, 4.319, -11.385], [8.172, 5.17, -10.61], [4.78, 3.468, -10.611], [1.293, 1.64, -10.49], [3.022, 6.999, -10.49], [6.478, 0.0, -10.133], [4.392, 8.268, -8.418], [8.562, 0.37, -8.416], [0.715, 4.57, -8.327], [3.601, 4.068, -8.326], [4.35, 6.201, -6.836], [4.279, 1.914, -6.908], [0.04, 6.725, -6.908], [-0.03, 2.437, -6.836], [6.478, 2.16, -5.344], [6.478, 6.478, -5.344], [2.16, 2.16, -5.344], [2.16, 6.478, -5.344], [6.478, 4.319, -3.818], [6.478, 0.0, -3.818], [2.16, 4.319, -3.818], [2.16, 0.0, -3.818], [0.0, 0.0, -2.29], [0.0, 4.319, -2.29], [4.319, 0.0, -2.29], [4.319, 4.319, -2.29], [0.0, 2.16, -0.764], [0.0, 6.478, -0.764], [4.319, 2.16, -0.764], [4.319, 6.478, -0.764], [2.16, 6.478, 0.764], [2.16, 2.16, 0.764], [6.478, 6.478, 0.764], [6.478, 2.16, 0.764], [2.16, 0.0, 2.29], [2.16, 4.319, 2.29], [6.478, 0.0, 2.29], [6.478, 4.319, 2.29], [4.319, 4.319, 3.818], [4.319, 0.0, 3.818], [0.0, 4.319, 3.818], [0.0, 0.0, 3.818], [4.319, 6.478, 5.344], [4.319, 2.16, 5.344], [0.0, 6.478, 5.344], [0.0, 2.16, 5.344], [6.482, 2.31, 6.891], [6.444, 6.562, 6.872], [2.155, 2.015, 6.892], [2.193, 6.399, 6.873], [6.774, 0.119, 8.339], [1.86, 4.205, 8.34], [6.203, 4.454, 8.459], [2.433, 8.508, 8.459], [8.406, 5.041, 9.844], [0.228, 7.927, 9.842], [3.908, 4.242, 9.941], [4.726, 0.089, 9.941], [4.315, 2.165, 11.657], [2.671, 5.62, 12.005], [5.959, 7.35, 12.009], [0.846, 0.47, 12.122], [7.783, 3.863, 12.125], [-0.003, 6.485, 12.904], [1.74, 3.03, 12.977], [6.89, 1.303, 12.977], [3.426, 8.198, 13.05], [5.202, 4.772, 13.049], [2.612, 1.332, 14.359], [5.136, 0.493, 14.371], [6.017, 3.0, 14.36], [3.495, 3.842, 14.373], [1.741, 7.313, 14.37], [6.888, 5.657, 14.372], [0.908, 4.764, 14.376], [7.721, 8.214, 14.376], [-0.006, 2.166, 14.377], [4.314, 6.484, 14.418], [0.836, 0.428, 15.481], [7.796, 3.909, 15.479], [6.027, 7.365, 15.517], [2.603, 5.607, 15.522], [4.313, 2.165, 15.608], [1.717, 7.34, 16.8], [6.912, 5.631, 16.799], [3.447, 3.893, 16.83], [8.633, 2.169, 16.796], [5.185, 0.44, 16.828], [6.066, 3.043, 16.81], [2.563, 1.291, 16.81], [7.775, 8.212, 16.803], [4.315, 6.486, 16.827], [0.854, 4.76, 16.805], [6.914, 1.306, 18.095], [3.446, 8.212, 18.09], [8.634, 6.487, 18.085], [5.182, 4.762, 18.094], [1.719, 3.028, 18.103], [7.773, 8.214, 19.338], [4.315, 6.488, 19.341], [0.854, 4.766, 19.332], [6.051, 3.036, 19.341], [2.584, 1.292, 19.338], [3.456, 3.904, 19.339], [8.629, 2.166, 19.33], [5.181, 0.431, 19.343], [1.721, 7.35, 19.342], [6.91, 5.626, 19.338], [4.32, 2.161, 20.574], [0.864, 0.435, 20.584], [6.043, 7.353, 20.587], [2.585, 5.626, 20.58], [7.767, 3.902, 20.586], [5.188, 0.432, 21.873], [1.725, 7.35, 21.88], [6.898, 5.632, 21.875], [3.454, 3.902, 21.844], [8.635, 2.163, 21.846], [0.849, 4.784, 21.867], [6.042, 3.032, 21.847], [2.602, 1.28, 21.865], [7.769, 8.208, 21.872], [4.318, 6.493, 21.871]]}}], "notes_on_the_results": {"notes": ["in cell 1 the two interfaces together are rich in the semiconductor's anions, as the search could choose among a face's endings and add atoms; a real contact with fewer to draw on could have another barrier", "at electron barriers under 0.11 eV the Fermi level is inside r²SCAN's own conduction band, whose electrons may hold the barrier up", "a negative interface energy may mean that the two crystals gain by reacting, or may come from where a free chemical potential was put in its range. The barrier is that of the arrangements found, and another search could give a different one", "the search could add or remove atoms at the chemical potentials given, as if from a reservoir, and the interface energy includes what that gained; had the two crystals been their only source, with pure elements left over, the same cells would give 0.12 J/m², or less if those elements reacted in turn"]}, "run_times": ["structure search with the learned potential PET-MAD, 2 runs (125 to 142 atoms): 900 s each on 16 vCPUs (AMD EPYC).", "r²SCAN relaxation in our DFT code (142 atoms): 96 s on 16 vCPUs (AMD EPYC).", "r²SCAN single point in our DFT code (142 atoms): 568 s on 16 vCPUs (AMD EPYC)."]}